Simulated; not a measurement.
{"formula": "Y3Mg4", "space_group": "P6_3/m", "property": "plasma frequency and Fermi velocity", "method": {"name": "r²SCAN", "program": "The DFT code and BoltzTraP2 26.3.1", "known_error": "In our tests on 28 metals, its plasma frequencies missed the measured ones by 13% in the median and were mostly too high, most of all in the magnets Fe and FeSn, at 1.7 and 2.6 times the measured."}, "notes": ["BoltzTraP2 interpolated the bands from 1224 irreducible k-points. The sums over the Fermi surface are at 300 K, without spin–orbit coupling. The plasma frequency is Drude's, unscreened. All electrons are taken to have one mean free path λ, which isn't calculated. Correlations that make electrons heavier are left out.", "These are the figures of the magnetic order that is given, and can change much with that order."], "caution": "The crystal's structure or ground state is in some doubt; see the notes after the results.", "structure": {"cell": {"a": 9.122, "c": 5.313}, "sites": [["Y", "6h", 0.461, 0.0988, 0.25], ["Mg", "2c", "1/3", "2/3", 0.25], ["Mg", "6h", 0.0475, 0.8173, 0.25]], "relaxed_in": "r²SCAN", "starting_structure": "a calculated one from the Open Quantum Materials Database"}, "values": {"plasma_frequency_eV": 1.97, "rms_fermi_velocity_1e5_m_per_s": 2.24, "resistivity_times_mean_free_path_1e-16_ohm_m2": 31.7, "lowest_plasma_frequency_eV": 1.94, "highest_plasma_frequency_eV": 2.03, "resistivity_times_mean_free_path_along_best_axis_1e-16_ohm_m2": 28.7, "resistivity_times_mean_free_path_along_worst_axis_1e-16_ohm_m2": 33.4, "spin_polarisation_of_current_percent": -8}, "ground_state": {"method": "r²SCAN", "program": "dft", "energy_above_hull_meV_per_atom": 86, "magnetic_order": "ferromagnetic", "kind_of_order_is_decided_in_this_method": false}, "notes_on_the_results": {"notes": ["The plasma frequency is 1.94 eV in the ab plane and 2.03 along c, with a root mean square of 1.97.", "The resistivity times λ is 33.4 × 10⁻¹⁶ Ω m² in the ab plane and 28.7 along c, with a harmonic mean of 31.7.", "The mean plasma frequency is 1.33 eV for the majority spin and 1.45 eV for the minority spin, which add in squares. In these sums the two spins have 0.44 and 0.37 states per eV and atom, with root-mean-square velocities of 2.06 and 2.44 × 10⁵ m/s. With one relaxation time, the current's spin polarisation is 8%, in favour of the minority spin.", "The remaining notes are on the crystal's structure and ground state.", "Another structure of this formula, one from Alexandria in space group I4/mmm, lies 26 meV per atom below the crystal.", "The magnetic order is undecided, since the lowest states are too close to rank with confidence. DFT often gives a metal weak moments that the real one lacks, so this one's may not be real."]}, "run_times": {"this_property": ["r²SCAN single point with band energies, 10 runs (14 atoms, 360 k-points, spin-polarised): from 46 s to 2.2 min (both of those: bands at 320 k-points) on 16 vCPUs, summing to 13 min.", "BoltzTraP2, band interpolation and Boltzmann transport, 5 runs (14 atoms): from 4 s (24 bands, 162 irreducible k-points) to 14 s (24 bands, 1,224 irreducible k-points) on 4 vCPUs (Intel Xeon), summing to 35 s.", "Together these used 3.6 vCPU-hours."]}}